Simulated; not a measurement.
{"formula": "Au5ZnSn", "space_group": "P4/mmm", "property": "optical response and colour of a metal", "method": {"name": "r²SCAN", "program": "dft", "known_error": "In our tests on 21 metals, its reflectance near 633 nm missed the measured one by 4 percentage points in the median, but by 19 to 28 in copper, TiN and AuAl₂, and in an earlier test by 38 in VN."}, "notes": ["The spectrum is that of independent particles, without local fields or spin–orbit coupling. The free electrons' damping isn't calculated, but taken as 0.1 eV. The transitions between bands are smeared by 0.1 eV, and their lifetimes, which would smooth peaks and dips, are left out.", "A reflectance is a flat surface's at normal incidence, and the colour is that of its mirror reflection in daylight. They and ε are means over polarisations. The film is free-standing and has that mean ε, and the sunlight is AM1.5G. The sphere is far smaller than the wavelength, and a value for a range is a mean over photon energy.", "r²SCAN puts the filled d bands of Au too high, so any transitions from them begin too low, in a true metal by some tenths of an eV.", "The lowest plasmon is taken as the first energy at which ε₁ rises through zero with an ε₂ under 2, or under 5 if that zero is sharp."], "values": {"unscreened_plasma_energy_of_free_electrons_eV": 7.05, "least_unscreened_plasma_energy_over_polarisations_eV": 6.87, "polarisation_of_plasmon_and_onset": "none, as they are those of the mean ε", "lowest_plasmon_eV": null, "interband_onset_eV": null, "reflectance_percent": {"450 nm": 68, "550 nm": 78, "633 nm": 80, "650 nm": 80}, "permittivity_at_633_nm": {"ε1": -21, "ε2": 15}, "interband_ε2": {"0.5 eV": 82, "0.75 eV": 50, "1 eV": 44, "1.25 eV": 36, "1.5 eV": 25, "2 eV": 13, "3 eV": 5.9, "5 eV": 5.0}, "plasmonic_quality_−ε1/ε2_at_633_nm": 1.4, "colour_CIELAB": {"L*": 91, "a*": -2, "b*": 8, "C*": 8}, "sunlight_absorbed_by_an_opaque_piece_percent": 22, "daylight_through_a_10_nm_film_percent": 28, "width_of_hyperbolic_range_eV": 0.0, "absorption_of_a_small_sphere_in_water_um2_per_um3": {"400 to 700 nm": 20, "700 to 1350 nm": 2.4}, "mean_interband_ε2_from_800_to_2500_nm": 45}, "structure": {"cell": {"a": 4.292, "c": 7.125}, "sites": [["Au", "1a", 0, 0, 0], ["Au", "4i", 0, 0.5, 0.2918], ["Zn", "1d", 0.5, 0.5, 0.5], ["Sn", "1c", 0.5, 0.5, 0]], "relaxed_in": "r²SCAN", "starting_structure": "a calculated one from the Alexandria database"}, "ground_state": {"method": "r²SCAN", "program": "dft", "energy_above_hull_meV_per_atom": 109, "magnetic_order": "none"}, "notes_on_the_results": {"notes": ["The free electrons' plasma energy is 7.05 eV (7.1 across c and 6.9 along c). The mean ε₁ first rises through zero at 9.42 eV, but with an ε₂ of 2.5 that is too damped to count as a plasmon. With such a loss a zero counts only if its width is under a fifth of its energy, and this one's width is more than that energy. The mean ε has no plasmon up to 23 eV.", "The mean ε₂ of the transitions between bands is already over 1 at 0.3 eV, the lowest energy that is looked at, so no onset is given.", "The absorption of a small sphere of it in water has no strong, clear peak between 0.5 and 5 eV, but rises to 88 μm² per μm³ by 5 eV. The sphere's plasmon needs ε₁ near −3.5 and a small ε₂."]}, "run_times": {"this_property": ["r²SCAN single point with independent-particle optics (7 atoms, 432 k-points, 102 bands, k·p interpolation between the k-points): 35 s on 4 vCPUs (AMD EPYC)."]}}